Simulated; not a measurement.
{"formula": "Zr4Ga3Ge", "space_group": "Pmm2", "property": "relaxed structure and formation energy", "method": {"name": "r²SCAN", "program": "dft", "known_error": "On alloys and other crystals with few anions or none in our tests, it missed measured formation enthalpies by 0.05 eV per atom and volumes by 1.5% on average. Its competing phases and elements may have used one too. Put on one zero, their energies agreed within 0.13 meV per atom in nine of ten, but about one magnetic run in fifty ended in another state."}, "notes": ["A learned potential took the relaxation's first steps, and DFT finished it. No distortion of lower symmetry was looked for, except any that an order of spins or orbitals brings, so the crystal may be unstable against one.", "The hull is built from a list of measured and predicted phases of these elements, in the same method. Most of those were relaxed by a learned potential and then loosely by DFT, which in a few left the potential's cell as it was.", "In our tests the cohesive energies of 22 transition metals missed by 0.4 eV per atom on average, and a compound carries its elements' errors in proportion.", "The states at the Fermi level are averaged over about 0.1 eV.", "A label such as Zr1 counts that element's sites, in the structure's order.", "The formation energy is relative to ω-Zr (lower in r²SCAN than its usual form), α-Ga and diamond Ge.", "Our list of phases has no other structure of this formula, so none was compared."], "structure": {"cell": {"a": 3.838, "b": 3.901, "c": 10.196}, "sites": [["Zr", "1a", 0, 0, 0], ["Zr", "1b", 0, 0.5, 0.5007], ["Zr", "1c", 0.5, 0, 0.2853], ["Zr", "1d", 0.5, 0.5, 0.7875], ["Ga", "1a", 0, 0, 0.7247], ["Ga", "1b", 0, 0.5, 0.2292], ["Ga", "1c", 0.5, 0, 0.5626], ["Ge", "1d", 0.5, 0.5, 0.0608]], "relaxed_in": "r²SCAN", "before_relaxation": {"source": "a calculated one, made by putting other elements into a structure from the Materials Project or the Crystallography Open Database and relaxing it with the learned potential PET-OMat", "space_group": "Pmm2", "cell": {"a": 3.852, "b": 3.914, "c": 10.253}, "sites": [["Zr", "1a", 0, 0, 0], ["Zr", "1b", 0, 0.5, 0.5004], ["Zr", "1c", 0.5, 0, 0.2846], ["Zr", "1d", 0.5, 0.5, 0.7869], ["Ga", "1a", 0, 0, 0.725], ["Ga", "1b", 0, 0.5, 0.2286], ["Ga", "1c", 0.5, 0, 0.5608], ["Ge", "1d", 0.5, 0.5, 0.0591]]}}, "values": {"formation_energy_eV_per_atom": -0.791, "energy_above_hull_meV_per_atom": 0, "cohesive_energy_eV_per_atom": 5.19, "band_gap_eV": 0.0, "states_at_fermi_level_per_eV_per_atom": 0.48, "unenhanced_sommerfeld_coefficient_mJ_per_K2_per_mol_of_atoms": 1.13, "density_g_per_cm3": 7.04, "volume_Å3_per_atom": 19.08, "magnetic_order": "none", "dimensions_of_bonding": 3, "is_polar": true, "nearest_neighbours_Å": {"Ga–Ga": 2.53, "Ga–Ge": 2.58, "Zr–Ga": 2.77, "Zr–Ge": 2.79}, "neighbours": {"Zr1": "4 Ge at 2.81 Å, 3 Ga (1 at 2.81 and 2 at 3.04 Å) and 6 Zr (2 at 3.48 and 4 at 3.49 Å)", "Zr2": "7 Ga (1 at 2.77, 4 at 2.81 and 2 at 3.00 Å) and 6 Zr (2 at 3.50 and 4 at 3.51 Å)", "Zr3": "5 Ga (4 at 2.80 and 1 at 2.83 Å), 2 Ge at 3.01 Å and 6 Zr (2 at 3.48 and 4 at 3.51 Å)", "Zr4": "1 Ge at 2.79 Å, 6 Ga (4 at 2.81 and 2 at 3.01 Å) and 6 Zr (4 at 3.49 and 2 at 3.50 Å)", "Ga1 and Ga3": "2 Ga at 2.53 Å (99° apart) and 7 Zr at 2.81 to 3.01 Å", "Ga2": "2 Ge at 2.58 Å and 7 Zr (1 at 2.77, 4 at 2.80 and 2 at 3.04 Å)", "Ge": "2 Ga at 2.58 Å and 7 Zr (1 at 2.79, 4 at 2.81 and 2 at 3.01 Å)"}, "shortest_distances_of_other_pairs_Å": {"Ge–Ge": 3.84}, "lowest_mixture_of_other_formulas": [{"formula": "ZrGa", "space_group": "I4_1/amd", "share_of_atoms": 0.5, "formation_energy_eV_per_atom": -0.724, "structure_is_from": "the Materials Project"}, {"formula": "Zr2GaGe", "space_group": "P2_1/m", "share_of_atoms": 0.5, "formation_energy_eV_per_atom": -0.855, "structure_is_from": "Alexandria"}], "energy_above_that_mixture_meV_per_atom": -1}, "notes_on_the_results": {"notes": ["The relaxed crystal is itself among the listed phases, one built by analogy with a form of Sm₄Ga₃Ge.", "No lower state came from starting with parallel or opposed spins."]}, "run_times": {"relaxation_and_ground_state": ["r²SCAN single point, 13 runs (8 atoms): from 15 s (200 k-points, light settings) to 39 s (616 k-points) on 4 vCPUs (AMD EPYC), summing to 5.7 min.", "r²SCAN relaxation (8 atoms, 240 k-points, 6 steps): 14 s on 16 vCPUs (AMD EPYC).", "r²SCAN single point with band energies (8 atoms, 288 k-points, bands at 272 k-points): 15 s on 16 vCPUs (AMD EPYC).", "Together these used 31 vCPU-minutes."]}}